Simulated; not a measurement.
{"formula": "La6AsP4", "space_group": "Cmcm", "property": "relaxed structure and formation energy", "method": {"name": "r²SCAN+rVV10", "program": "dft"}, "notes": ["A learned potential took the relaxation's first steps, and DFT finished it. No distortion of lower symmetry was looked for, except any that an order of spins or orbitals brings, so the crystal may be unstable against one.", "The states at the Fermi level are averaged over about 0.1 eV.", "A label such as La1 counts that element's sites, in the structure's order.", "The formation energy is relative to double hcp La, grey As and black P (measured enthalpies usually start from red P or else from white P, which lies higher).", "Our list of phases has no other structure of this formula, so none was compared."], "structure": {"cell": {"a": 4.251, "b": 13.979, "c": 21.411}, "sites": [["La", "4a", 0, 0, 0], ["La", "4c", 0, 0.1782, 0.25], ["La", "8f", 0, 0.2753, 0.5819], ["La", "8f", 0, 0.4538, 0.1636], ["As", "4c", 0, 0.8357, 0.25], ["P", "8f", 0, 0.0891, 0.1278], ["P", "8f", 0, 0.3622, 0.0433]], "relaxed_in": "r²SCAN+rVV10", "before_relaxation": {"source": "a calculated one from the Alexandria database", "space_group": "Cmcm", "cell": {"a": 4.254, "b": 14.002, "c": 21.407}, "sites": [["La", "4a", 0, 0, 0], ["La", "4c", 0, 0.1798, 0.25], ["La", "8f", 0, 0.2752, 0.5818], ["La", "8f", 0, 0.4541, 0.1626], ["As", "4c", 0, 0.8364, 0.25], ["P", "8f", 0, 0.0893, 0.1282], ["P", "8f", 0, 0.3624, 0.0431]]}}, "values": {"formation_energy_eV_per_atom": -1.666, "energy_above_hull_meV_per_atom": 2, "cohesive_energy_eV_per_atom": 5.54, "band_gap_eV": 0.0, "states_at_fermi_level_per_eV_per_atom": 0.4, "unenhanced_sommerfeld_coefficient_mJ_per_K2_per_mol_of_atoms": 0.95, "density_g_per_cm3": 5.39, "volume_Å3_per_atom": 28.92, "magnetic_order": "antiferromagnetic", "kind_of_order_is_decided_in_this_method": true, "net_moment_μB_per_formula_unit": 0.0, "dimensions_of_bonding": 3, "is_polar": false, "nearest_neighbours_Å": {"La–P": 2.88, "La–As": 3.06}, "neighbours": {"La1": "6 P (2 at 3.01 and 4 at 3.02 Å) [LaP₆ octahedron]", "La2": "2 P at 2.90 Å and 2 As at 3.06 Å [LaP₂As₂, with angles of 88, 108 and 129°]", "La3": "5 P (1 at 2.94, 2 at 2.98 and 2 at 3.01 Å) and 1 As at 3.92 Å [LaP₅As octahedron, uneven bonds]", "La4": "3 P (1 at 2.88 and 2 at 2.95 Å), 2 As at 3.27 Å and 1 La at 3.70 Å", "As": "8 La (2 at 3.06, 4 at 3.27 and 2 at 3.92 Å)", "P1 and P2": "6 La at 2.88 to 3.02 Å"}, "lowest_mixture_of_other_formulas": [{"formula": "La7AsP5", "space_group": "Cmcm", "share_of_atoms": 0.946, "formation_energy_eV_per_atom": -1.694, "structure_is_from": "Alexandria"}, {"formula": "LaAs", "space_group": "Fm-3m", "share_of_atoms": 0.036, "formation_energy_eV_per_atom": -1.834, "structure_is_from": "the Materials Project"}, {"formula": "La", "share_of_atoms": 0.018}], "energy_above_that_mixture_meV_per_atom": 2}, "notes_on_the_results": {"notes": ["The hull is built from a list of measured and predicted phases of these elements, in the same method. Most of those were relaxed by a learned potential and then loosely by DFT, which in a few left the potential's cell as it was. Unlike the crystal, the competing phases and elements weren't searched for opposed orders of spins that no one atom holds, which could lower some of them.", "Through its 0 to 2 As and 2 to 6 P, each La shares edges with 6 to 12 La, and corners with 6 to 12 La (La–P/As–La 88 to 179°).", "The relaxed crystal is itself among the listed phases, one from Alexandria.", "Each spin is spread over several atoms or lies between them. The spin density's absolute value adds up to 0.91 μB per formula unit, and the moments within atomic spheres, without their signs, to 0.20. The state that counts as parallel spins has a net moment of 0.86 μB per formula unit. DFT often gives a metal weak moments that the real one lacks, so this one's may not be real.", "Another opposed order of its spins, which wasn't relaxed, may lie as low, and would have somewhat different moments and bands."], "on_the_method": {"known_error": "On compounds with a large volume per atom in our tests, it missed measured formation enthalpies by 0.06 eV per atom and volumes by 1.7% on average. Its competing phases and elements may have used any of our builds. Put on one zero, their energies agreed within 0.13 meV per atom in nine of ten, but about one magnetic run in fifty ended in another state."}}, "run_times": {"relaxation_and_ground_state": ["The learned potential PET-MAD, first guess at the structure, which DFT may not use (22 atoms): 18 s on 4 vCPUs (AMD EPYC).", "r²SCAN+rVV10 single point, 11 runs: from 10 s (22 atoms, 54 k-points, light settings) to 63 s (22 atoms, 160 k-points, spin-polarised) on 16 vCPUs (AMD EPYC), summing to 5.5 min.", "r²SCAN+rVV10 relaxation, 2 runs (22 atoms, 96 k-points): 35 s (6 steps) and 59 s (spin-polarised, 5 steps) on 16 vCPUs (AMD EPYC).", "r²SCAN+rVV10 single point, 30 runs (spin-polarised): from 20 s (22 atoms, 40 k-points, light settings) to 7.2 min (44 atoms, 192 k-points) on 16 vCPUs (Intel Xeon), summing to 55 min.", "r²SCAN+rVV10 single point with band energies (44 atoms, 80 k-points, bands at 66 k-points, spin-polarised): 13 min on 16 vCPUs (Intel Xeon).", "Together these used 20 vCPU-hours."]}}